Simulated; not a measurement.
{"formula": "C15H11F3N2O2Pd", "space_group": "Cc", "property": "spin–orbit splittings at the band edges", "method": {"name": "r²SCAN with spin–orbit coupling", "program": "dft", "known_error": "In our tests on 11 semiconductors with no atom heavier than tellurium, r²SCAN's split-off energies were typically 5% under the measured ones (in Carrier and Wei, arXiv:cond-mat/0403409), while its gaps are usually too narrow, and its spin splittings have had only one test against measurement (Sakano et al., arXiv:1205.3005)."}, "notes": ["The bands, and so the gap, were made self-consistent with spin–orbit coupling, with no atom moved.", "Coordinates of k are in the reciprocal axes of the conventional cell.", "The remaining notes are on the crystal's structure and ground state.", "In a crystal of molecules, the gap in r²SCAN+rVV10 was typically 35 to 45% narrower than by G₀W₀ in our tests."], "caution": "The crystal's structure or ground state is in some doubt; see the notes after the results.", "values": {"r²SCAN_gap_without_the_coupling_eV": 2.57, "r²SCAN_gap_with_the_coupling_eV": 2.54, "valence_top_at": "near k = (0.56, 0.44, 0)", "conduction_bottom_at": "Γ", "valence_spin_splitting_meV": 32, "valence_spin_splitting_coefficient_α_eV_Å": 0.39, "conduction_spin_splitting_meV": 0, "conduction_spin_splitting_coefficient_α_eV_Å": "under 0.05"}, "structure": {"cell": {"a": 22.145, "b": 4.59, "c": 14.1, "beta": 99.25}, "sites": [["N", "4a", -0.0009, 0.1176, -0.0028], ["N", "4a", 0.0815, 0.3384, 0.3375], ["H", "4a", 0.023, 0.3969, 0.6673], ["H", "4a", 0.0771, 0.0951, 0.561], ["H", "4a", 0.1382, 0.1423, 0.715], ["H", "4a", 0.1754, 0.1556, 0.8364], ["H", "4a", 0.1958, 0.1185, 0.2564], ["H", "4a", 0.284, 0.1917, 0.8019], ["H", "4a", 0.3172, 0.1809, 0.4267], ["H", "4a", 0.3554, 0.5128, 0.037], ["H", "4a", 0.3601, 0.4403, 0.7216], ["H", "4a", 0.4095, 0.1625, 0.1559], ["H", "4a", 0.4698, 0.3248, 0.7631], ["Pd", "4a", 0.0412, 0.3841, 0.916], ["C", "4a", 0.0283, 0.075, 0.5594], ["C", "4a", 0.1146, 0.1822, 0.308], ["C", "4a", 0.1585, 0.011, 0.7764], ["C", "4a", 0.1589, 0.3361, 0.0528], ["C", "4a", 0.228, 0.2562, 0.0681], ["C", "4a", 0.3319, 0.135, 0.8206], ["C", "4a", 0.3507, 0.073, 0.3906], ["C", "4a", 0.375, 0.2751, 0.775], ["C", "4a", 0.4044, 0.4863, 0.0448], ["C", "4a", 0.4128, 0.1407, 0.4146], ["C", "4a", 0.4347, 0.2907, 0.1108], ["C", "4a", 0.4373, 0.3515, 0.4874], ["C", "4a", 0.4371, 0.2091, 0.7986], ["C", "4a", 0.4566, -0.0001, 0.3681], ["C", "4a", 0.4976, 0.2576, 0.1183], ["O", "4a", 0.1322, 0.243, 0.9724], ["O", "4a", 0.1386, 0.4691, 0.1163], ["F", "4a", 0.2363, -0.0347, 0.0725], ["F", "4a", 0.2545, 0.3542, 0.9943], ["F", "4a", 0.2594, 0.369, 0.149]], "relaxed_in": "r²SCAN+rVV10", "starting_structure": "a measured one from the Crystallography Open Database"}, "ground_state": {"method": "r²SCAN+rVV10", "program": "dft", "energy_above_hull_meV_per_atom": 303, "magnetic_order": "none"}, "notes_on_the_results": {"notes": ["Without the coupling, neither edge is a threefold level that lies clear of the other bands, so no split-off energy is given.", "Spins at the valence edge: the band's two branches lie 32 meV apart. The edge lies 0.078 Å⁻¹ from the zone-boundary point k = (0.5, 0.5, 0), where time reversal makes them meet, and 12 meV higher than the band there. Near that point they part by 2αk, with a linear coefficient α of 0.39 eV Å along [0 1 0] and next to nothing across it. The spins keep mostly to one axis, roughly along [2 0 −3]. Their component along it makes up 100% of their squared length, with each direction of k weighted by its splitting squared. Rashba's pattern makes up 51% of the spins' squared length, with the same weights.", "Spins at the conduction edge: the band's two branches lie within 1 meV of each other. Near Γ they have no splitting that is linear in k, or one with a coefficient under 0.05 eV Å. The fit gives about 0.024, which is too small to be resolved here.", "The remaining notes are on the crystal's structure and ground state.", "The crystal's relaxation moved far from the starting structure.", "Its volume ends 7% smaller than in the measured structure from which it began. The calculation leaves out thermal and zero-point expansion."]}, "run_times": {"this_property": ["r²SCAN single point, 2 runs (68 atoms): 14 s (15 k-points) and 72 s (60 k-points) on 16 vCPUs (Intel Xeon).", "r²SCAN single point with band energies, 3 runs (68 atoms, 15 k-points): from 33 s (bands at 29 k-points) to 58 s (bands at 21 k-points) on 16 vCPUs (Intel Xeon), summing to 2.1 min.", "r²SCAN+SOC single point with band energies (68 atoms, 15 k-points, with a search for the band edges over many further k-points): 4.3 min on 16 vCPUs (Intel Xeon).", "Together these used 2.1 vCPU-hours."]}}